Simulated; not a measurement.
{"formula": "Li2CaThS4", "space_group": "P2/m", "property": "refractive index and optical absorption", "method": {"name": "r²SCAN by independent particles, moved to HSE06's gap, without excitons, local fields, phonons or spin–orbit coupling", "program": "dft", "known_error": "In our tests on 54 crystals with direct gaps over 1.2 eV, it missed the refractive index measured below the gap by 3% on average, while Abbe numbers were about a quarter too high, and absorption near the edge was often only half the measured."}, "notes": ["The onsets share the error of HSE06's gap. In our tests on 150 semiconductors to which it gave 1 to 4 eV, HSE06 missed the measured gap by 0.3 eV on average, and was up to about 1 eV too narrow in ionic ones.", "The remaining notes are on the crystal's structure and ground state.", "The gap in r²SCAN is typically 20 to 30% too narrow, by our tests."], "values": {"refractive_index_at_long_wavelengths": 2.28, "electronic_permittivity": 5.2, "refractive_index_at_589_nm": 2.39, "refractive_index_at_589_nm_by_polarisation": {"at 43° from a": 2.33, "along b": 2.42, "at 24° from c": 2.43}, "birefringence_at_long_wavelengths": 0.092, "birefringence_at_589_nm": 0.104, "abbe_number": 15, "onset_of_direct_absorption_at_1_per_μm_eV": 3.67, "onset_above_band_gap_eV": 0.72, "onset_of_direct_absorption_at_10_per_μm_eV": 4.03, "direct_absorption_at_589_nm_per_μm": 0, "efficiency_of_an_ideal_solar_cell_0.5_μm_thick_by_direct_absorption_percent": 1.2}, "structure": {"cell": {"a": 6.562, "b": 4.075, "c": 6.904, "beta": 109.43}, "sites": [["Li", "1a", 0, 0, 0], ["Li", "1f", 0, 0.5, 0.5], ["Ca", "1e", 0.5, 0.5, 0], ["Th", "1g", 0.5, 0, 0.5], ["S", "2m", 0.2488, 0, 0.7477], ["S", "2n", 0.2454, 0.5, 0.2574]], "relaxed_in": "r²SCAN", "starting_structure": "a calculated one from the Alexandria database"}, "ground_state": {"method": "r²SCAN", "program": "dft", "energy_above_hull_meV_per_atom": 44, "magnetic_order": "none"}, "notes_on_the_results": {"notes": ["Every transition is moved up by 0.43 eV, which makes the least direct gap 2.96 eV, as in HSE06. That is also its band gap, to within 0.02 eV.", "The transition across r²SCAN's least direct gap, at Γ, is weak: its Kane energy 2|p|²/m is 0.05 eV, as a mean over polarisations. The first transition at that point whose mean Kane energy is 1 eV or more lies 1.09 eV higher.", "Direct absorption that is under 1 per μm, but can still matter in a thick piece, begins at the least direct gap of 2.96 eV.", "Some polarisation reaches 1 per μm at 3.58 eV, and at 3.85 eV all of them do, a spread of 0.27 eV. The first polarisation lies at 41° from a and the last at 16° from c, 85° apart.", "Up to 10 eV, the mean ε₂, smoothed by 0.1 eV, has peaks of 7.4 at 5.3 eV and 8.5 at 7.8 eV.", "Sunlight (AM1.5G) offers 2.1 mA/cm² above the band gap of 2.95 eV, of which a film 500 nm thick on a mirror, with no reflection at its front, absorbs 0.5. With only the radiative loss of a perfect absorber with that gap, a film's efficiency would be 1.2%."]}, "run_times": {"this_property": ["HSE06 single point with band energies (8 atoms, 54 k-points, bands at 7 k-points): 8 s on 16 vCPUs (AMD EPYC).", "r²SCAN single point with independent-particle optics (8 atoms, 96 k-points, 24-point k-mesh for the optics, 77 bands, k·p interpolation between the k-points): 35 s on 4 vCPUs (Intel Xeon).", "r²SCAN single point with independent-particle optics (8 atoms, 96 k-points, 1 k-point for the optics, 33 empty bands): 13 s on 4 vCPUs (Intel Xeon).", "Together these used 5.3 vCPU-minutes."]}}